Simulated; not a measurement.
{"formula": "Sc3Fe2Ga6", "space_group": "Pnma", "property": "plasma frequency and Fermi velocity", "method": {"name": "r²SCAN", "program": "The DFT code and BoltzTraP2 26.3.1", "known_error": "In our tests on 28 metals, its plasma frequencies missed the measured ones by 13% in the median and were mostly too high, most of all in the magnets Fe and FeSn, at 1.7 and 2.6 times the measured."}, "notes": ["The sums over the Fermi surface are at 300 K, without spin–orbit coupling, averaged over magnetic domains. The plasma frequency is Drude's, unscreened. All electrons are taken to have one mean free path λ, which isn't calculated. Correlations that make electrons heavier are left out.", "These are the figures of the magnetic order that is given, and can change much with that order.", "The remaining notes are on the crystal's structure and ground state.", "r²SCAN puts the magnetic metals Cr, Fe and Co too low in energy beside many of their compounds, so one that has been made can seem unstable, most of all where that element is among its competing phases.", "r²SCAN can give a metal moments that are too large, or that the real one lacks, and can choose the wrong order."], "caution": "Some of these results are doubtful; see the notes after them.", "values": {"plasma_frequency_eV": 0.96, "rms_fermi_velocity_1e5_m_per_s": 1.14, "resistivity_times_mean_free_path_1e-16_ohm_m2": 66.7, "lowest_plasma_frequency_eV": 0.92, "highest_plasma_frequency_eV": 0.99, "resistivity_times_mean_free_path_along_best_axis_1e-16_ohm_m2": 63.2, "resistivity_times_mean_free_path_along_worst_axis_1e-16_ohm_m2": 71.8}, "structure": {"cell": {"a": 8.031, "b": 8.429, "c": 10.507}, "sites": [["Sc", "4c", 0.0466, 0.25, 0.0675], ["Sc", "8d", 0.0693, 0.5533, 0.6415], ["Fe", "4c", 0.1441, 0.25, 0.7587], ["Fe", "4c", 0.1847, 0.25, 0.5235], ["Ga", "4c", 0.2217, 0.25, 0.2892], ["Ga", "4c", 0.3973, 0.25, 0.9161], ["Ga", "8d", 0.1086, 0.5892, 0.1529], ["Ga", "8d", 0.2048, 0.0049, 0.9146]], "relaxed_in": "r²SCAN", "starting_structure": "a measured one from the Crystallography Open Database"}, "ground_state": {"method": "r²SCAN", "program": "dft", "energy_above_hull_meV_per_atom": 31, "magnetic_order": "antiferromagnetic"}, "notes_on_the_results": {"notes": ["The plasma frequency is 0.99 eV along c, 0.97 along b and 0.92 along a, with a root mean square of 0.96. On their own k-mesh, these sums have 0.44 states per eV and atom at the Fermi level.", "The resistivity times λ is 63.2 × 10⁻¹⁶ Ω m² along c, 65.7 along b and 71.8 along a, with a harmonic mean of 66.7.", "These figures aren't quite converged: between the two densest k-meshes that were used, the lowest, the middle and the highest plasma frequency differ by 0.05, 0.05 and 0.04 eV, and their root mean square by 5%.", "A check of the slopes at some points suggests that the interpolation makes the plasma frequency about 3% too low.", "The remaining notes are on the crystal's structure and ground state.", "In its magnetic order, a distortion shifts atoms by up to 0.02 Å, which is averaged out in the structure that is given."]}, "run_times": {"this_property": ["r²SCAN single point with band energies, 20 runs (88 atoms, 72 k-points, spin-polarised): from 3.9 min (bands at 20 k-points) to 23 min (bands at 160 k-points) on 16 vCPUs (AMD EPYC), summing to 4.4 h.", "BoltzTraP2, band interpolation and Boltzmann transport, 5 runs (88 atoms): from 3 s (50 bands, 20 irreducible k-points) to 12 s (52 bands, 840 irreducible k-points) on 4 vCPUs (AMD EPYC), summing to 30 s.", "Together these used 71 vCPU-hours."]}}